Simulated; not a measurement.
{"formula": "ScTiNi4", "space_group": "F-43m", "property": "Bader charges", "method": {"name": "r²SCAN, with Bader's analysis of the density", "program": "our DFT code", "known_error": "In our tests on over 100 crystals, our DFT code's and VASP's mean charges of an element differed by 0.01 e in the median, and by about 0.3 e at most, in perchlorates, where our DFT code's match a calculation with all the electrons."}, "notes": ["A Bader charge is not an oxidation state: in a salt it's usually smaller, and in an alloy it also counts how the atoms share the space.", "Our own script averages the atoms' charges, and gives any maximum of the density on a bond between two like atoms of a non-metal or metalloid to those atoms.", "Electrons between the atoms, as in an electride, count as an atom's unless the density has a maximum there."], "values": {"mean_charges_e": {"Sc": 1.52, "Ti": 1.33, "Ni": -0.71}, "mean_basin_volumes_Å3": {"Sc": 10.2, "Ti": 11.0, "Ni": 13.9}}, "structure": {"cell": {"a": 6.749}, "sites": [["Sc", "4a", 0, 0, 0], ["Ti", "4c", 0.25, 0.25, 0.25], ["Ni", "16e", 0.6247, 0.6247, 0.6247]], "relaxed_in": "r²SCAN", "starting_structure": "a calculated one from the Alexandria database"}, "ground_state": {"method": "r²SCAN", "program": "our DFT code", "energy_above_hull_meV_per_atom": 78, "magnetic_order": "none"}, "run_times": {"this_property": ["Our DFT code, r²SCAN single point with Bader charges (6 atoms, 11×11×11 k-mesh): 10 s on 4 vCPUs (AMD EPYC)."]}}